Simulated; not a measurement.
{"fragment": "Al(CH3)2", "formula": "AlC2H6", "face": "Al₃Ta(110)", "about": "Part of a network of reactions for the thermal atomic layer deposition of Al3Ta on itself. The slab was cut from the crystal at rev-vdW-DF2's lattice (a = 3.846, c = 8.550 Å), and is 8.1 Å thick, with its lowest 57% of atoms held and Al outermost. In rev-vdW-DF2 it had the lowest surface energy of 23 endings of 9 low-index faces that aren't polar, each in its smallest cell, at chemical potentials midway between those of the film's equilibria with its two neighbouring solids. In rev-vdW-DF2's tests of this slab with Cl, CO and an adatom, a finer k-mesh than the energies' moved an energy of adsorption by up to 0.01 eV (0.7%), a wider cell (where the site was the same) by 0.01 eV (0.6%), and more held layers by 0.04 eV (2.3%), where the percentages are of those energies' mean size.", "method": "Plane-wave PAW DFT. rev-vdW-DF2 made the structures and vibrations, from starts that learned potentials proposed, and r²SCAN+rVV10, optB88-vdW and RPBE are single points on those structures. optB88-vdW is close kin to rev-vdW-DF2, so their agreement shows little, and RPBE has no dispersion, so it binds large fragments too weakly. A star marks what is adsorbed. Each fragment is alone in its cell on a clean face, where a film that grows is crowded and rough. Energies are electronic, with no zero-point energy unless they say so. The slab is Al66Ta18, with its lowest 48 atoms held, in a cell of 1.40 nm² by 25 Å, with a dipole correction. Its k-mesh is 2×2 shifted for structures and 3×3 for energies, which are extrapolated from a Gaussian smearing of 0.2 eV. Each energy had a search for lower electronic states. rev-vdW-DF2's also tested for a magnet, and the other methods have spin only where it found one. Free molecules and solids were relaxed in rev-vdW-DF2 too, in cells and meshes of their own, and each method has one cutoff for them and the slab. Atoms count as bonded within 1.22 times the sum of their covalent radii plus 0.1 Å, and hollows of different stacking aren't told apart. Wavenumbers are with the slab held still, so by the reduced mass the stretch of a bond to one of its atoms is too low, by up to about half where that atom is much the lighter.", "search": "The learned potential PET-MAD relaxed 112 starts, which were made by docking it at random sites. It then tried 64 changes to the lowest. Another learned potential relaxed 144 more starts. DFT relaxed 3 of the proposed structures.", "known_errors": ["Against 9 binding energies of H, O and small molecules on Ru, Rh and Ir, derived from measurements, the mean absolute error was 0.33 eV (29% of the mean size) in rev-vdW-DF2, 0.49 (43%) in r²SCAN+rVV10, 0.33 (29%) in optB88-vdW and 0.29 (25%) in RPBE. In rev-vdW-DF2, all of them were too strong. RPBE's error is mostly that of NH₃ and two alkanes, which it binds too weakly or not at all. In rev-vdW-DF2, 7 differences between them of over 0.2 eV (0.61 on average) were 25% off, and 100% had the right sign. So rev-vdW-DF2 missed our pass mark (0.2 eV and 25%, with differences under 50% off and 85% right in sign). Trends between faces are barely tested. No measured case had a halogen, a precursor or a large ligand, or was on Mo or a compound.", "In all 26 whole reactions that were checked against tabulated enthalpies (of metal halides, carbonyls and RuO₄), all four methods put the way from the gaseous precursor to the film too far uphill, by a mean 1.6 to 1.9 eV a molecule (47% to 57% of the mean size). Their spread doesn't show this error, and how it's shared among the steps is unknown.", "A random 75 early fragments were searched again, about three times as hard and from another seed. In rev-vdW-DF2 that found a state over 0.1 eV lower (3% of a mean formation energy) in 6 of them, by at most 0.8 eV. The larger ones among them had had about 50 to 65 starts on PET-MAD, where later ones have 112."], "first_starts_that_became_something_else_on_PET-MAD": {"Al(CH3)* + CH3*": 2}, "formation_energy_eV": {"reaction": "Al(solid) + 2 CH4(g) → Al(CH3)2* + H2(g)", "rev-vdW-DF2": 0.68, "r²SCAN+rVV10": 0.72, "optB88-vdW": 0.55, "RPBE": 1.28, "range": "0.73 eV, 90% of their mean size (0.17 eV without RPBE)", "signs": "agree"}, "in_rev-vdW-DF2": {"bonded": "Al to 4 Al and 1 Ta", "bonds_to_the_slab_Å": {"Al1–Ta(s)": [2.86], "Al1–Al(s)": [3.03, 3.03, 3.04, 3.04]}, "own_bonds_Å": {"Al1–C2": 2.0, "C2–H3": 1.1, "C2–H4": 1.1, "C2–H5": 1.1, "Al1–C6": 2.0, "C6–H7": 1.1, "C6–H8": 1.1, "C6–H9": 1.1}, "bader_charge_e": 0.02, "bader_charges_e": {"Al1": 1.53, "C2": -0.71, "H3": -0.01, "H4": -0.03, "H5": -0.01, "C6": -0.71, "H7": -0.01, "H8": -0.01, "H9": -0.02}, "work_function_eV": {"clean": 4.01, "with_it": 4.12}, "d_band_centre_of_the_bonded_atoms_when_clean_eV": 0.47, "largest_move_of_a_slab_atom_Å": 0.03, "wavenumbers_cm-1": "62 64 71 137 145 150 153 187 203 544 554 567 602 629 716 1161 1169 1382 1389 1396 1396 2906 2906 2968 2970 2989 2990", "poses_and_their_eV_above_it_on_the_structures_mesh": [["Al to 4 Al and 1 Ta", 0.0], ["Al to 3 Al and 1 Ta; C to 1 Al", 0.06]], "structure_Å": "Al1 0.00 0.00 1.61; C2 -1.63 -0.02 2.76; H3 -1.60 0.86 3.44; H4 -2.60 -0.01 2.25; H5 -1.60 -0.91 3.42; C6 1.62 0.02 2.77; H7 1.59 -0.86 3.44; H8 1.59 0.91 3.42; H9 2.59 0.01 2.26; Ta(s) 0.01 0.00 -1.25; Al(s) -1.37 2.16 -0.01; Al(s) 1.39 -2.16 -0.01; Al(s) 1.39 2.16 -0.01; Al(s) -1.37 -2.16 -0.01"}, "run_times": ["a search for a fragment's poses with the learned potential PET-MAD (93 atoms): 493 s on 16 vCPUs (Intel Xeon).", "relaxations with a learned potential, and not DFT (93 atoms): 27 s on one shared H100.", "rev-vdW-DF2 relaxation of a slab, 4 runs (84 to 93 atoms): 35 to 832 s each on 16 vCPUs (AMD EPYC, Intel Xeon).", "rev-vdW-DF2 single point on a slab, with a search for lower electronic states, 4 runs (84 to 93 atoms): 18 to 683 s each on 16 vCPUs (AMD EPYC, Intel Xeon).", "r²SCAN+rVV10 single point on a slab, with a search for lower electronic states, 2 runs (84 to 93 atoms): 126 to 246 s each on 16 vCPUs (AMD EPYC, Intel Xeon).", "optB88-vdW single point on a slab, with a search for lower electronic states, 2 runs (84 to 93 atoms): 29 to 86 s each on 16 vCPUs (AMD EPYC, Intel Xeon).", "RPBE single point on a slab, with a search for lower electronic states, 2 runs (84 to 93 atoms): 28 to 112 s each on 16 vCPUs (AMD EPYC, Intel Xeon).", "rev-vdW-DF2 force constants of an adsorbate by finite differences in the DFT code, 2 runs (93 atoms): 533 to 843 s each on 16 vCPUs (AMD EPYC, Intel Xeon)."]}